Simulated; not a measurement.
{"formula": "Sr2Ca3Mg3", "space_group": "Immm", "property": "magnetic ground state among collinear orders", "method": {"name": "r²SCAN", "program": "dft", "known_error": "On metals with no moment on V to Ni or in an f shell in our tests, it told rightly whether a magnet has a net moment or is an antiferromagnet in 4 of 7, gave moments to 7 of 18 that have no magnetic order, and made weak magnets' moments several times too large. Its competing phases and elements may have used any of our builds. Put on one zero, their energies agreed within 0.13 meV per atom in nine of ten, but about one magnetic run in fifty ended in another state."}, "notes": ["The moments are spins alone, and a site's is that within a sphere whose radius is about 0.4 of its atom's shortest bond.", "A label such as Mg1 counts that element's sites, in the structure's order.", "The polarisation is averaged over about 0.1 eV."], "caution": "Some of these results are doubtful; see the notes after them.", "structure": {"cell": {"a": 4.26, "b": 5.811, "c": 23.95}, "sites": [["Sr", "4i", 0, 0, 0.2275], ["Ca", "2a", 0, 0, 0], ["Ca", "4j", 0.5, 0, 0.385], ["Mg", "2c", 0.5, 0.5, 0], ["Mg", "4j", 0.5, 0, 0.1093]], "relaxed_in": "r²SCAN", "starting_structure": "a calculated one from the Alexandria database"}, "values": {"magnetic_order": "ferromagnetic", "kind_of_order_is_decided_in_this_method": false, "net_moment_μB_per_formula_unit": 0.5, "magnetisation_T": 0.019, "site_moments_μB": {"Sr": 0.07, "Mg1": 0.04}, "spin_polarisation_at_fermi_level_percent": 7, "list_of_orders": [{"order": "parallel spins", "energy_meV_per_magnetic_atom": 0}, {"order": "no moments", "energy_meV_per_magnetic_atom": 26}]}, "ground_state": {"method": "r²SCAN", "program": "dft", "energy_above_hull_meV_per_atom": 85}, "notes_on_the_results": {"notes": ["A rougher run with slight opposed spins ended close enough in energy to parallel spins that those may not be the lowest, so the kind of order isn't decided.", "By their coarse meshes of k-points, the list's energies can be several meV off.", "DFT often gives a metal weak moments that the real one lacks, so this one's may not be real.", "This is the lowest state found from seven collinear starts. The list's distances and energies, per magnetic atom, are from rougher runs with fewer k-points, on the structure relaxed from parallel spins. With the two compared states relaxed and with the full k-points, the best other state lies 30 meV per magnetic atom higher. One rougher run, whose opposed spins are slight within the atomic spheres, ended 6.8 meV per magnetic atom above parallel spins, and isn't counted among the other states. So parallel spins may lead by less or not at all. The atoms that count as magnetic here are all of the Sr and 1/3 of the Mg."]}}